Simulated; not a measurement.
{"formula": "Ag3AuZn4", "space_group": "I4/mmm", "property": "Bader charges", "method": {"name": "r²SCAN, with Bader's analysis of the density", "program": "our DFT code", "known_error": "In our tests on over 100 crystals, our DFT code's and VASP's mean charges of an element differed by 0.01 e in the median, and by about 0.3 e at most, in perchlorates, where our DFT code's match a calculation with all the electrons."}, "notes": ["Sites are numbered by element in the order of the structure's list, and are given only where an element's atoms differ by 0.05 e or more.", "A Bader charge is not an oxidation state: in a salt it's usually smaller, and in an alloy it also counts how the atoms share the space.", "Our own script averages the atoms' charges, and gives any maximum of the density on a bond between two like atoms of a non-metal or metalloid to those atoms.", "Electrons between the atoms, as in an electride, count as an atom's unless the density has a maximum there.", "The values leave out spin–orbit coupling."], "caution": "The crystal's structure or ground state is in some doubt; see the notes after the results.", "structure": {"cell": {"a": 4.27, "c": 13.641}, "sites": [["Ag", "2a", 0, 0, 0], ["Ag", "4e", 0, 0, 0.2475], ["Au", "2b", 0, 0, 0.5], ["Zn", "8g", 0, 0.5, 0.124]], "relaxed_in": "r²SCAN", "starting_structure": "a calculated one from the Alexandria database"}, "values": {"mean_charges_e": {"Ag": -0.24, "Au": -0.8, "Zn": 0.38}, "charges_of_unlike_sites_e": {"Ag1": -0.17, "Ag2": -0.28}, "mean_basin_volumes_Å3": {"Ag": 17.5, "Au": 20.8, "Zn": 12.7}}, "ground_state": {"method": "r²SCAN", "program": "our DFT code", "energy_above_hull_meV_per_atom": 19, "magnetic_order": "none"}, "notes_on_the_results": {"notes": ["The remaining notes are on the crystal's structure and ground state.", "Started from a learned potential's guess instead, DFT relaxes the crystal into another form, with space group I4/mmm and 15.51 Å³ per atom, which is 5 meV per atom lower, and which the energy above the hull doesn't count."]}, "run_times": {"this_property": ["Our DFT code, r²SCAN single point with Bader charges (8 atoms, 800 k-points): 20 s on 4 vCPUs (Intel Xeon)."]}}